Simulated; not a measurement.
{"formula": "Na2EuMgSb2", "space_group": "Pmc2_1", "property": "band gap", "method": {"name": "HSE06, without phonons or spin–orbit coupling", "program": "our DFT code", "known_error": "In our tests on three rock-salt chalcogenides of divalent europium, HSE06's gap was 1 to 1.5 eV narrower than the measured one, and we have no test on its other compounds."}, "notes": ["The least direct gap is taken within one spin.", "With divalent europium this gap depends on the code: VASP's is usually about 0.3 eV narrower than our DFT code's.", "HSE06's band edges were sought on its k-mesh, at points where the ground state's bands lie at or near their edges, and where its own levels pointed to a narrower gap. So a place that symmetry doesn't fix is usually taken from those bands, and is only rough.", "HSE06 with spin–orbit coupling isn't set up here for magnets.", "Spin–orbit coupling, which is left out, may change this gap.", "Coordinates of k are in the reciprocal axes of the conventional cell.", "The remaining notes are on the crystal's structure and ground state.", "r²SCAN can make the volume of a compound of divalent Eu 5% too small.", "r²SCAN puts europium's filled 4f states too high, so the real gap may be much wider than r²SCAN's.", "The ground state's two gaps alone don't show whether spin–orbit coupling has inverted the bands.", "r²SCAN+rVV10 can choose the wrong magnetic order, or give one to a crystal that really has none."], "caution": "The crystal's structure or ground state is in some doubt; see the notes after the results.", "structure": {"cell": {"a": 4.769, "b": 9.04, "c": 7.904}, "sites": [["Na", "2a", 0, 0.1628, 0], ["Na", "2b", 0.5, 0.0823, 0.3214], ["Eu", "2a", 0, 0.4453, 0.3578], ["Mg", "2b", 0.5, 0.3126, 0.7016], ["Sb", "2a", 0, 0.1634, 0.6074], ["Sb", "2b", 0.5, 0.3779, 0.0727]], "relaxed_in": "r²SCAN+rVV10", "starting_structure": "a guess, made by putting other elements into another crystal's structure, and relaxing or resizing it with learned potentials"}, "values": {"band_gap_eV": 0.98, "gap_type": "indirect", "valence_top_at": "near k = (0.08, 0.02, 0)", "conduction_bottom_at": "Γ", "least_direct_gap_eV": 1.01, "least_direct_gap_at": "Γ", "band_gap_with_spin_orbit_eV": null}, "ground_state": {"method": "r²SCAN+rVV10", "program": "our DFT code", "energy_above_hull_meV_per_atom": 0, "band_gap_eV": 0.16, "band_gap_with_spin_orbit_eV": 0.07, "magnetic_order": "ferromagnetic", "kind_of_order_is_decided_in_this_method": false}, "notes_on_the_results": {"notes": ["At their nearest, the two edges' k-points lie 0.10 Å⁻¹ apart.", "Both edges belong to the majority spin.", "The remaining notes are on the crystal's structure and ground state.", "The magnetic order is undecided, since the lowest states are too close to rank with confidence."]}, "run_times": {"this_property": ["Our DFT code, HSE06 single point with band energies (12 atoms, 45 k-points, bands at 8 k-points, spin-polarised): 59 s on 16 vCPUs (AMD EPYC).", "Our DFT code, PBEsol+U single point (12 atoms, 12 k-points, spin-polarised): 12 s on 4 vCPUs (Intel Xeon).", "Our DFT code, HSE06 single point (12 atoms, 45 k-points, spin-polarised): 33 s on 16 vCPUs (AMD EPYC).", "Together these used 25 vCPU-minutes."]}}